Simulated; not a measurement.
{"formula": "La2TiVO6", "space_group": "P2_1/c", "property": "phonon spectrum", "method": {"name": "harmonic phonons by finite displacements in r²SCAN+U", "program": "The DFT code for the forces and phonopy 4.13 for the interpolation, with our own scripts for the force constants and sums", "known_error": "In our tests of r²SCAN on magnetic insulators, mostly with a U, the highest optical frequency at Γ, without any longitudinal shift, was typically 1% from the measured one and at worst 35% (17 crystals), and the entropy, which lacks the spins' part, up to 22% too low (4)."}, "notes": ["The force constants are from frozen waves at 8 distinct wavevectors, on a superlattice that is at least 11 Å across.", "The LO–TO splitting is from Born charges and ε∞ found by perturbation theory with PBEsol+U, on the crystal as relaxed in PBEsol+U, with a U of 2.4 eV on V, so the longitudinal modes and the highest frequency are less sure than the rest.", "The sums over the modes are given whether or not the crystal survives to each temperature, and leave out anharmonicity, thermal expansion and the spins' part.", "An instability between the calculated wavevectors could be missed, as could a weak one to a uniform strain.", "The Debye temperature is that of a Debye spectrum with the same mean frequency, and can lie far from the usual one, which rests on the sound waves.", "The dispersion's lines are in the reciprocal axes of the conventional cell, and run from Γ up to the wave that doubles the primitive cell. A point with * is interpolated, which is least sure for the lowest branches, and can make a real mode imaginary. At ζ = 0 the longitudinal modes have their shift for that direction.", "Wavevectors q are in the reciprocal axes of the conventional cell.", "The remaining notes are on the crystal's structure and ground state.", "In our tests on oxides, the gap in r²SCAN with a U missed measured ones by 0.5 eV on average, and was about as often too wide as too narrow.", "r²SCAN+U can choose the wrong magnetic order, or give one to a crystal that really has none."], "caution": "The crystal's structure or ground state is in some doubt; see the notes after the results.", "structure": {"cell": {"a": 5.577, "b": 5.636, "c": 9.668, "beta": 125.15}, "sites": [["La", "4e", 0.2431, 0.0389, 0.7506], ["Ti", "2a", 0, 0, 0], ["V", "2d", 0.5, 0, 0.5], ["O", "4e", 0.1579, 0.2184, 0.4562], ["O", "4e", 0.2396, 0.7032, 0.4586], ["O", "4e", 0.3223, 0.0203, 0.2419]], "relaxed_in": "r²SCAN+U (U = 1.4 eV on Ti and 1 eV on V)", "starting_structure": "a calculated one from the Alexandria database"}, "values": {"has_imaginary_modes": false, "highest_frequency_cm-1": 659, "optical_frequencies_at_gamma_cm-1": [83, 92, 101, 107, 108, 124, 132, 141, 153, 155, 160, 161, 166, 173, 179, 187, 190, 218, 245, 250, 252, 268, 292, 293, 295, 310, 313, 313, 316, 322, 335, 338, 341, 352, 361, 366, 368, 369, 410, 411, 412, 419, 436, 481, 499, 505, 511, 518, 524, 525, 526, 527, 535, 536, 592, 650, 652], "frequencies_at_zone_boundary_cm-1": {"q = (1/2, 1/2, 1/2)": [67, 67, 77, 77, 97, 97, 101, 101, 106, 106, 137, 137, 172, 172, 182, 182, 199, 199, 225, 225, 236, 236, 250, 250, 260, 260, 285, 285, 306, 306, 317, 317, 329, 329, 344, 344, 349, 349, 370, 370, 403, 403, 417, 417, 482, 482, 496, 496, 510, 510, 522, 522, 528, 528, 531, 531, 593, 593, 650, 650], "q = (0, 0, 1/2)": [67, 67, 69, 69, 109, 109, 110, 110, 126, 126, 127, 127, 158, 158, 167, 167, 182, 182, 213, 213, 225, 225, 253, 253, 286, 286, 291, 291, 301, 301, 315, 315, 329, 329, 335, 335, 359, 359, 366, 366, 413, 413, 416, 416, 459, 459, 475, 475, 508, 508, 523, 523, 529, 529, 532, 532, 614, 614, 654, 654], "q = (1/2, 1/2, 0)": [74, 74, 80, 80, 94, 94, 98, 98, 114, 114, 127, 127, 193, 193, 198, 198, 205, 205, 214, 214, 227, 227, 236, 236, 271, 271, 281, 281, 299, 299, 313, 313, 329, 329, 344, 344, 355, 355, 379, 379, 396, 396, 413, 413, 491, 491, 493, 493, 511, 511, 518, 518, 528, 528, 535, 535, 601, 601, 652, 652], "q = (0, 1/2, 1/2)": [80, 80, 87, 87, 91, 91, 105, 105, 108, 108, 132, 132, 189, 189, 195, 195, 202, 202, 209, 209, 237, 237, 255, 255, 272, 272, 291, 291, 300, 300, 301, 301, 320, 320, 333, 333, 374, 374, 382, 382, 396, 396, 405, 405, 467, 467, 477, 477, 517, 517, 526, 526, 529, 529, 538, 538, 621, 621, 655, 655], "q = (0, 1/2, 0)": [80, 80, 84, 84, 96, 96, 106, 106, 116, 116, 128, 128, 172, 172, 196, 196, 204, 204, 210, 210, 227, 227, 258, 258, 270, 270, 294, 294, 299, 299, 309, 309, 321, 321, 341, 341, 369, 369, 379, 379, 400, 400, 402, 402, 464, 464, 487, 487, 520, 520, 524, 524, 526, 526, 537, 537, 610, 610, 653, 653], "q = (1/2, 0, 0)": [81, 86, 90, 93, 95, 98, 102, 104, 108, 113, 116, 130, 173, 174, 186, 190, 205, 209, 217, 223, 229, 233, 238, 247, 262, 264, 264, 271, 296, 298, 301, 314, 320, 324, 326, 328, 368, 374, 374, 387, 398, 398, 403, 407, 476, 485, 493, 497, 513, 513, 526, 526, 526, 526, 536, 539, 619, 625, 659, 659], "q = (1/2, 0, 1/2)": [81, 81, 86, 86, 92, 92, 105, 105, 118, 118, 130, 130, 170, 170, 179, 179, 207, 207, 215, 215, 229, 229, 241, 241, 251, 251, 283, 283, 296, 296, 309, 309, 322, 322, 337, 337, 368, 368, 385, 385, 397, 397, 405, 405, 485, 485, 498, 498, 511, 511, 522, 522, 527, 527, 533, 533, 614, 614, 657, 657]}, "dispersion_cm-1": {"(ζ, 0, 0)": {"ζ = 0": [0, 0, 0, 83, 92, 101, 108, 108, 124, 132, 141, 155, 155, 160, 166, 173, 178, 187, 190, 200, 218, 245, 250, 254, 268, 293, 293, 295, 310, 313, 313, 316, 322, 335, 338, 344, 357, 361, 368, 368, 410, 411, 412, 419, 435, 465, 481, 499, 506, 511, 518, 524, 525, 526, 531, 535, 592, 611, 650, 652], "ζ = 1/4*": [57, 62, 81, 91, 92, 98, 107, 108, 118, 122, 130, 138, 169, 169, 175, 177, 189, 195, 198, 208, 227, 229, 244, 246, 265, 281, 282, 288, 301, 307, 307, 324, 325, 326, 329, 337, 356, 366, 373, 380, 400, 403, 404, 415, 462, 482, 486, 497, 507, 511, 521, 524, 525, 529, 530, 537, 608, 614, 655, 657], "ζ = 1/2": [81, 86, 90, 93, 95, 98, 102, 104, 108, 113, 116, 130, 173, 174, 186, 190, 205, 209, 217, 223, 229, 233, 238, 247, 262, 264, 264, 271, 296, 298, 301, 314, 320, 324, 326, 328, 368, 374, 374, 387, 398, 398, 403, 407, 476, 485, 493, 497, 513, 513, 526, 526, 526, 526, 536, 539, 619, 625, 659, 659]}, "(0, ζ, 0)": {"ζ = 0": [0, 0, 0, 83, 92, 101, 107, 108, 124, 132, 141, 153, 155, 161, 166, 172, 179, 187, 190, 199, 220, 245, 251, 252, 276, 292, 293, 297, 311, 313, 313, 322, 322, 338, 341, 348, 352, 361, 366, 369, 389, 410, 412, 419, 436, 449, 481, 501, 505, 517, 524, 525, 525, 527, 535, 536, 592, 604, 650, 652], "ζ = 1/4*": [51, 53, 68, 85, 97, 100, 106, 109, 122, 126, 127, 138, 158, 177, 179, 182, 189, 196, 199, 213, 217, 228, 250, 266, 275, 281, 286, 296, 306, 314, 315, 316, 320, 326, 339, 344, 358, 365, 372, 384, 387, 407, 411, 414, 439, 456, 489, 496, 513, 518, 520, 524, 526, 529, 536, 536, 598, 609, 652, 653], "ζ = 1/2": [80, 80, 84, 84, 96, 96, 106, 106, 116, 116, 128, 128, 172, 172, 196, 196, 204, 204, 210, 210, 227, 227, 258, 258, 270, 270, 294, 294, 299, 299, 309, 309, 321, 321, 341, 341, 369, 369, 379, 379, 400, 400, 402, 402, 464, 464, 487, 487, 520, 520, 524, 524, 526, 526, 537, 537, 610, 610, 653, 653]}, "(0, 0, ζ)": {"ζ = 0": [0, 0, 0, 83, 92, 101, 108, 108, 124, 132, 141, 155, 160, 161, 166, 173, 177, 187, 190, 197, 218, 245, 250, 259, 268, 293, 294, 295, 310, 313, 313, 316, 328, 335, 338, 342, 355, 361, 366, 368, 410, 411, 412, 419, 433, 449, 481, 499, 505, 511, 518, 524, 525, 526, 535, 536, 592, 609, 650, 652], "ζ = 1/4*": [37, 38, 70, 85, 86, 98, 109, 112, 120, 128, 136, 149, 156, 162, 168, 170, 175, 187, 195, 206, 228, 236, 250, 258, 274, 286, 290, 294, 303, 312, 316, 321, 324, 332, 333, 346, 353, 361, 364, 368, 410, 413, 415, 418, 440, 456, 475, 492, 506, 510, 520, 524, 526, 528, 533, 535, 601, 613, 651, 653], "ζ = 1/2": [67, 67, 69, 69, 109, 109, 110, 110, 126, 126, 127, 127, 158, 158, 167, 167, 182, 182, 213, 213, 225, 225, 253, 253, 286, 286, 291, 291, 301, 301, 315, 315, 329, 329, 335, 335, 359, 359, 366, 366, 413, 413, 416, 416, 459, 459, 475, 475, 508, 508, 523, 523, 529, 529, 532, 532, 614, 614, 654, 654]}}, "density_of_states": {"bin_width_cm-1": 40, "percent_of_modes": [0, 4, 12, 4, 8, 9, 7, 9, 7, 7, 5, 3, 8, 10, 0, 3, 3]}, "mean_frequency_cm-1": 318, "mean_frequency_by_element_cm-1": {"La": 124, "Ti": 319, "V": 279, "O": 389}, "debye_temperature_of_the_mean_frequency_K": 611, "widest_gap_cm-1": 53, "branch_groups": [{"branches": 44, "range_cm-1": [0, 419], "kinetic_energy_percent": {"O": 48, "La": 27, "V": 13, "Ti": 12}}, {"branches": 12, "range_cm-1": [433, 539], "kinetic_energy_percent": {"O": 91}}, {"branches": 2, "range_cm-1": [592, 625], "kinetic_energy_percent": {"O": 87, "Ti": 11}}, {"branches": 2, "range_cm-1": [650, 659], "kinetic_energy_percent": {"O": 98}}], "zero_point_energy_meV_per_atom": 59.2, "vibrational_free_energy_meV_per_atom": {"50 K": 59, "100 K": 57, "200 K": 47, "298 K": 29, "600 K": -63, "1000 K": -242}, "vibrational_entropy_J_per_K_mol_atoms": {"50 K": 1.4, "100 K": 5.3, "200 K": 13.9, "298 K": 21.2, "600 K": 36.6, "1000 K": 48.9}, "isochoric_heat_capacity_J_per_K_mol_atoms": {"50 K": 3.2, "100 K": 8.5, "200 K": 16.3, "298 K": 20.0, "600 K": 23.5, "1000 K": 24.4}, "isochoric_specific_heat_at_298_K_J_per_g_K": 0.424, "mean_on_site_force_constant_N_per_m": {"La": 167, "Ti": 331, "V": 258, "O": 163}, "rms_displacement_along_one_axis_at_298_K_Å": {"La": 0.074, "Ti": 0.061, "V": 0.058, "O": 0.083}, "rms_displacement_along_one_axis_at_0_K_Å": {"La": 0.034, "Ti": 0.037, "V": 0.037, "O": 0.058}, "rms_displacement_by_axis_at_298_K_Å": {"La": {"a": 0.074, "b": 0.076, "c": 0.073}, "Ti": {"a": 0.061, "b": 0.063, "c": 0.06}, "V": {"a": 0.058, "b": 0.059, "c": 0.058}, "O": {"a": 0.081, "b": 0.085, "c": 0.082}}}, "ground_state": {"method": "r²SCAN+U", "program": "dft", "energy_above_hull_meV_per_atom": 0, "magnetic_order": "antiferromagnetic"}, "notes_on_the_results": {"notes": ["The optical frequencies at Γ are without the shift of the longitudinal modes, which takes none above the highest.", "The zone's boundary is listed only where a wave doubles the cell. The softest mode there has 87% of its kinetic energy on La. La moves furthest.", "The forces are those of its calculated antiferromagnetic order at 0 K.", "The remaining notes are on the crystal's structure and ground state.", "The lowest calculated mixture of competing phases rests on the fitted energy of V, with which that metal's compounds are usually off by 0.1 eV for each of its atoms, and seldom by over 0.3. Alloys and other metal-rich compounds of V are left out in r²SCAN+U, and one of them might lower the mixture."]}, "run_times": {"this_property": ["r²SCAN+U single point, 145 runs (spin-polarised): from 39 s (20 atoms, 128 k-points) to 2.9 min (40 atoms, 64 k-points) on 16 vCPUs, summing to 4.0 h.", "PBEsol+U single point (20 atoms, 36 k-points, spin-polarised): 34 s on 4 vCPUs (AMD EPYC).", "PBEsol+U single point, 2 runs (20 atoms, spin-polarised): 26 s (150 k-points) and 34 s (192 k-points) on 16 vCPUs.", "PBEsol+U relaxation (20 atoms, 72 k-points, spin-polarised, 6 steps): 27 s on 16 vCPUs (AMD EPYC).", "PBEsol+U single point with band energies, 3 runs (20 atoms, 150 k-points, spin-polarised): from 24 s (bands at 17 k-points) to 53 s (bands at 278 k-points) on 16 vCPUs (AMD EPYC), summing to 1.9 min.", "PBEsol+U DFPT permittivity and Born charges with their ground state (20 atoms, 96 k-points, further k-points of its own for the field's response, spin-polarised): 4.8 min on 16 vCPUs (AMD EPYC).", "phonopy, phonon spectrum and thermal properties from given force constants (20 atoms): 5 s on 4 vCPUs (AMD EPYC).", "phonopy, phonon density of states from given force constants (20 atoms): 3 s on 4 vCPUs (AMD EPYC).", "phonopy, phonon dispersion from given force constants (20 atoms): 2 s on 4 vCPUs (AMD EPYC).", "Together these used 66 vCPU-hours."]}}